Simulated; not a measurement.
{"formula": "Rb2NpF6", "space_group": "Cmcm", "property": "refractive index and optical absorption", "method": {"name": "r²SCAN by independent particles, moved to HSE06's gap, without excitons, local fields, phonons or spin–orbit coupling", "program": "dft", "known_error": "We have no test on magnets, and in our tests on 54 other crystals with direct gaps over 1.2 eV, it missed the refractive index measured below the gap by 3% on average."}, "notes": ["Spin–orbit coupling, which is left out, splits a partly filled f shell, and may change the gap and this spectrum markedly.", "The onsets share the error of HSE06's gap. We have no test on such magnets, and in our tests on four magnetic dioxides of actinides HSE06 missed the measured gap by 0.3 eV on average.", "Coordinates of k are in the reciprocal axes of the conventional cell.", "The remaining notes are on the crystal's structure and ground state.", "A partly filled 5f shell has several states in r²SCAN, and a calculation can end in one that is up to 0.1 eV per atom above the lowest, with another gap and another ranking of the magnetic orders.", "The ground state's moments on neptunium are the spins alone, without the orbital moments that spin–orbit coupling brings. The real moments on neptunium, and their order, may be quite different, or they may vanish.", "r²SCAN puts the filled 5f levels of neptunium too high and the empty ones too low, so the real gap may be much wider than r²SCAN's, as it was by 1.5 to 2 eV in our tests of three dioxides.", "With spin–orbit coupling a gap in r²SCAN is usually too narrow, so it needn't be nearer the real one than the gap without.", "r²SCAN can choose the wrong magnetic order, or give one to a crystal that really has none."], "caution": "Some of these results are doubtful; see the notes after them.", "structure": {"cell": {"a": 6.933, "b": 12.026, "c": 7.535}, "sites": [["Rb", "8f", 0, 0.1577, 0.0004], ["Np", "4c", 0, 0.4542, 0.25], ["F", "8f", 0, 0.3973, 0.5467], ["F", "8g", 0.1918, 0.3034, 0.25], ["F", "8g", 0.2016, 0.0129, 0.25]], "relaxed_in": "r²SCAN", "starting_structure": "a guess, made by putting other elements into another crystal's structure, and relaxing or resizing it with learned potentials"}, "values": {"refractive_index_at_long_wavelengths": 1.51, "electronic_permittivity": 2.29, "refractive_index_at_589_nm": 1.52, "refractive_index_at_589_nm_by_polarisation": {"along a": 1.54, "along b": 1.53, "along c": 1.51}, "birefringence_at_long_wavelengths": 0.03, "birefringence_at_589_nm": 0.032, "abbe_number": 74, "onset_of_direct_absorption_at_1_per_μm_eV": 4.2, "onset_above_band_gap_eV": 0.24, "onset_of_direct_absorption_at_10_per_μm_eV": 6.98, "direct_absorption_at_589_nm_per_μm": 0, "efficiency_of_an_ideal_solar_cell_0.5_μm_thick_by_direct_absorption_percent": 0.0}, "ground_state": {"method": "r²SCAN", "program": "dft", "energy_above_hull_meV_per_atom": 0, "magnetic_order": "antiferromagnetic"}, "notes_on_the_results": {"notes": ["Every transition is moved up by 2.36 eV, which makes the least direct gap 3.97 eV, as in HSE06. That is also its band gap.", "The transition across r²SCAN's least direct gap, at the zone-boundary point k = (0.5, 0.5, 0), is forbidden or nearly so: its Kane energy 2|p|²/m is under 0.01 eV. No transition at that point up to 3.0 eV higher has a mean Kane energy of 1 eV.", "Some polarisation reaches 1 per μm at 4.18 eV, and each has done so by 4.44 eV. But they don't all reach it at once until 7.05 eV. By axis, it is first reached at 4.44 eV along a, 4.18 eV along b and 4.22 eV along c.", "Up to 11 eV, the mean ε₂, smoothed by 0.1 eV, has peaks of 0.84 at 7.1 eV, 1.4 at 8.3 eV, 0.99 at 9.0 eV and 0.96 at 9.7 eV.", "The shift exceeds the gap that it corrects, so the strength of the absorption near the edge is uncertain. Where that absorption is strong, the index is uncertain too, even at long wavelengths. In a magnet one shift for all transitions is crude, and those within an ion's own shell, which colour many such crystals, are missing. With Np, spin–orbit coupling could lower the edge by anything from almost nothing to about 1.2 eV, and no value from this spectrum is corrected for that. If p, d or f levels of Np form a band edge, spin–orbit coupling mixes them, which can brighten a weak or forbidden transition, though not one that parity forbids, and can shrink the spread between polarisations. r²SCAN misplaces the f levels of Np, so the transitions from or to them are unreliable."]}, "run_times": {"this_property": ["HSE06 single point with band energies, 2 runs (18 atoms, 3×3×3 k-mesh, bands at 6 k-points, spin-polarised): 4.9 to 6.2 min each on 16 vCPUs (Intel Xeon).", "PBEsol+U single point, 2 runs (18 atoms, 12 k-points, spin-polarised): 26 to 35 s each on 4 vCPUs (Intel Xeon).", "PBEsol+U search for the lowest filling of the orbitals (18 atoms, 12 k-points, spin-polarised, light settings): 98 s on 4 vCPUs (Intel Xeon).", "r²SCAN single point with independent-particle optics, 2 runs (18 atoms, 135 k-points, spin-polarised): 60 s (1 k-point for the optics, 52 empty bands) and 11 min (87 empty bands, k·p interpolation between the k-points) on 16 vCPUs (Intel Xeon).", "Together these used 6.4 vCPU-hours."]}}